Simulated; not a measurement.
{"formula": "CuInO2", "space_group": "R-3m", "property": "point defect", "of": {"defect": "interstitial H"}, "method": {"name": "HSE06 supercell at one k-point, with the atoms held where r²SCAN left them after a search in PBEsol, and corrected for its size", "program": "VASP 6.6.1, with our DFT code for the band gap and the permittivities, and pydefect 0.10.1 for the correction", "known_error": "Hydrogen's levels were 0.09 eV from measured ones on average in eight semiconductors."}, "notes": ["Charges from +1 to −1 were calculated, in a supercell of 64 atoms whose images lie 9.6 Å apart. There, at one mean-value k-point, away from Γ, VASP relaxed twelve defect structures with PBEsol, and then, with r²SCAN, the best at each charge that the defect held. A relaxation stops, often at its first step in the second functional, once it is predicted to gain under 4 meV more in the first or 8 meV in the second, and that gain is counted. One that runs out of steps may have up to 50 meV left. The size correction (after Kumagai and Oba) uses a static permittivity of 6.7 to 9.0 by axis.", "Only its likeliest places were calculated, so a lower one may have been missed. Only the nearest neighbours are listed, so longer bonds may be left out.", "The remaining notes are on the crystal's structure and ground state.", "r²SCAN binds monovalent Cu in oxides too weakly against divalent Cu and the metal, by about 0.1 eV for each Cu atom in our test against measurement. So it makes Cu₂O unstable against CuO and Cu, though the real one is stable.", "r²SCAN puts Cu's and Ag's filled d levels too high, so such a compound's gap is typically 0.8 to 1.5 eV too narrow, and can close."], "caution": "Some of these results are doubtful; see the notes after them.", "values": {"host_band_gap_eV": 1.69, "stable_charges": [1, 0], "transition_levels": [{"charges": "+1/0", "above_valence_band_eV": null, "below_conduction_band_eV": null}]}, "structure": {"cell": {"a": 3.307, "c": 17.318}, "sites": [["Cu", "3a", 0, 0, 0], ["In", "3b", 0, 0, 0.5], ["O", "6c", 0, 0, 0.1056]], "relaxed_in": "r²SCAN", "starting_structure": "a measured one from the Crystallography Open Database"}, "ground_state": {"method": "r²SCAN", "program": "our DFT code", "energy_above_hull_meV_per_atom": 21, "magnetic_order": "none"}, "notes_on_the_results": {"notes": ["VASP then ran HSE06 on three of the defect's structures and on the perfect cell, with the atoms held. Those are the states that were stable in r²SCAN or might become so, and the hybrid hasn't tested any other charge. The valence-band top is the perfect cell's highest level, moved by r²SCAN's step from its k-point to the true top, and the gap of 1.7 eV is HSE06's by our DFT code.", "A carrier that is widely spread in r²SCAN isn't shown to be localised in the hybrid. In so small a cell its exchange with itself and the size correction then make its level too deep, so that isn't settled.", "As the Fermi level rises through the gap, the defect's charge goes from +1 to 0. (+1/0) isn't settled, and came out 0.66 eV above the valence-band top and 1.03 eV below the conduction-band bottom. No negative state was found to be stable in the gap.", "Counting from the valence-band top, the study from r²SCAN's energies, in the same gap, has (+1/0) not settled.", "At a charge of +1, it has 3 Cu at 1.72 Å. At a charge of 0, with one unpaired electron and 78% of the atoms' spin on three Cu and one H, it has 3 Cu at 1.72 Å.", "At a charge of 0 the structure wasn't relaxed in the hybrid, and may spread the electron too far in so polar a crystal, so its level may be deeper."]}, "run_times": {"this_property": ["Our DFT code, r²SCAN single point (4 atoms, 196 k-points): 5 s on 4 vCPUs (AMD EPYC).", "Our DFT code, HSE06 single point with band energies (4 atoms, 256 k-points, bands at 2 k-points): 20 s on 16 vCPUs (AMD EPYC).", "Our DFT code, r²SCAN single point with band energies (4 atoms, 432 k-points, bands at 4 k-points): 5 s on 4 vCPUs (AMD EPYC).", "Our DFT code, r²SCAN DFPT Γ-point phonons, permittivity and Born charges with their ground state (4 atoms, 500 k-points, further k-points of its own for the field's response): 23 s on 16 vCPUs (AMD EPYC).", "pydefect, finite-size charge corrections, 20 runs: 2 to 3 s each on 4 vCPUs (AMD EPYC), summing to 45 s.", "Its runs, timed or not, include those on the perfect crystal, and the semilocal search for the defect's structures."]}}